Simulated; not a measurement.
{"formula": "KUO2(SO4)(OH)·H2O", "space_group": "P2_1/c", "property": "effective masses", "method": {"name": "r²SCAN without spin–orbit coupling or phonons, as the bare bands' conductivity masses, averaged over each edge's carriers at 300 K", "program": "The DFT code and BoltzTraP2 26.3.1"}, "notes": ["A carrier's mass is the harmonic mean over directions.", "The distance to the next band is the least at one k-point, among the states within 0.1 eV of the edge.", "A density-of-states mass gives the effective density of states at 300 K, and can lie under the conductivity mass where a band isn't parabolic.", "Values are capped at 50 mₑ. A heavier mass is only rough, and the interpolation's noise can make it far too light.", "In reality an actinide's 5f bands are much changed by spin–orbit coupling and by correlation, which are left out, so the figures for any edge that is made of them are only a rough guide.", "Coordinates of k are in the reciprocal axes of the conventional cell.", "The remaining notes are on the crystal's structure and ground state.", "Where empty 5f levels set the gap, that in r²SCAN can be far narrower than a hybrid functional's, and we haven't tested it against measurement.", "With spin–orbit coupling a gap in r²SCAN is usually too narrow, so it needn't be nearer the real one than the gap without."], "caution": "Some of these results are doubtful; see the notes after them.", "structure": {"cell": {"a": 8.062, "b": 7.913, "c": 11.363, "beta": 107.63}, "sites": [["K", "4e", 0.0663, 0.0407, 0.2997], ["U", "4e", 0.4219, 0.1007, 0.7048], ["H", "4e", 0.1393, 0.1934, -0.0099], ["H", "4e", 0.3285, 0.1212, 0.0192], ["H", "4e", 0.3345, 0.6672, 0.3452], ["S", "4e", 0.2033, 0.7346, 0.5364], ["O", "4e", 0.0759, 0.6673, 0.5935], ["O", "4e", 0.1497, 0.706, 0.4024], ["O", "4e", 0.2184, 0.5784, 0.0595], ["O", "4e", 0.2457, 0.1672, 0.7594], ["O", "4e", 0.2636, 0.2231, 0.0221], ["O", "4e", 0.3762, 0.6527, 0.5917], ["O", "4e", 0.4104, 0.5132, 0.8483], ["O", "4e", 0.428, 0.6481, 0.3082]], "relaxed_in": "r²SCAN", "starting_structure": "a measured one from the Crystallography Open Database"}, "values": {"electron_mass_mₑ": "over 50", "electron_masses_by_direction_mₑ": {"along b": "over 50", "along c": "over 50", "normal to the bc plane": "over 50"}, "electron_density_of_states_mass_mₑ": 35, "effective_density_of_conduction_states_at_300_K_per_cm3": 5.2e+21, "conduction_bottom_at": "zone-boundary point k = (0.5, 0, 0)", "distance_to_the_next_conduction_band_eV": 0.0, "hole_mass_mₑ": 15, "hole_masses_by_direction_mₑ": {"along b": 9.2, "at 4° from c": 15, "at 4° from the normal to the bc plane": "over 50"}, "hole_density_of_states_mass_mₑ": 10, "effective_density_of_valence_states_at_300_K_per_cm3": 8.2e+20, "valence_top_at": "zone-boundary point k = (0.5, 0, 0)", "distance_to_the_next_valence_band_eV": 0.0}, "ground_state": {"method": "r²SCAN", "program": "dft", "energy_above_hull_meV_per_atom": 0, "magnetic_order": "none"}, "notes_on_the_results": {"notes": ["Electrons, whose edge lies at the zone-boundary point k = (0.5, 0, 0): 61 mₑ along b, 1300 along c and 20000 normal to the bc plane, with a harmonic mean of 170. Their density-of-states mass, with all bands and valleys, is 35.1 mₑ. At the edge's own wavevector, the next band lies 0.01 eV higher. Among the states within 0.1 eV of the edge, that vertical distance falls to zero.", "Holes, whose edge lies at the zone-boundary point k = (0.5, 0, 0): 9.17 mₑ along b, 14.7 at 4° from c and 56 at 4° from the normal to the bc plane, with a harmonic mean of 15.4. Their density-of-states mass, with all bands and valleys, is 10.2 mₑ. At the edge's own wavevector, the next band lies 0.09 eV lower. Among the states within 0.1 eV of the edge, that vertical distance falls to zero.", "With spin–orbit coupling the conduction bottom is at Γ, so the electrons' masses may differ from these.", "The remaining notes are on the crystal's structure and ground state.", "The ground state's band edges weren't searched for again with spin–orbit coupling, so its gap with that may be too wide."], "on_the_method": {"known_error": "We have no test on bands as narrow as its electrons' and holes', whose masses depend strongly on the functional, and whose real carriers often hop as small polarons."}}, "run_times": {"this_property": ["r²SCAN single point with band energies, 6 runs (56 atoms, 18 k-points): from 12 s (bands at 1 k-point) to 2.5 min (bands at 320 k-points) on 16 vCPUs, summing to 6.3 min.", "BoltzTraP2, band interpolation and Boltzmann transport (56 atoms, 29 bands, 149 irreducible k-points): 7 s on 4 vCPUs (Intel Xeon).", "Together these used 1.7 vCPU-hours."]}}